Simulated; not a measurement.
{"material": "amorphous In₆₂Zn₂₄Al₉Ga₅ oxide", "family": "amorphous oxide semiconductors", "design": {"base": "In", "second": "Ga", "second_percent": 5, "third": "Zn", "third_percent": 24, "fourth": "Al", "fourth_percent": 9}, "nominal_atomic_percent": {"Al": 3.78, "Ga": 2.1, "In": 26.05, "O": 57.98, "Zn": 10.08}, "method": "One cell of this glass, which learned potentials quenched from the melt and DFT then relaxed. One cell's values scatter about the glass's. Springs kept the hot anions from pairing. So fast a quench leaves more disorder than a real glass has, and the composition may really crystallise or unmix. VASP then calculated the cells in r²SCAN+rVV10 at one k-point, without spin. A cell counts as relaxed if no force is over 0.15 eV/Å. A learned potential proposes how the ions follow a strain or a field, and directions in which it slides are pinned. That can leave one cell's modulus a fifth too high. The moduli are Voigt's averages, an upper bound. Neighbours are counted within 1.32 times the cation's usual distance to its three nearest anions, and their means are over the cations. The mean bond length averages each kind of bond's median. The formation energy is from the elements' crystals and molecules, whose runs had their own cutoff and k-meshes, with no correction. The electrons' responses are plain r²SCAN's. The spectrum is of independent electrons on a finer mesh, with the empty bands raised by HSE06's shift. Tauc's line is fitted where α is 30,000 to 200,000 per cm, and no gap is given where it ends well below the cells' lowest transitions. The index is at 633 nm, from ε∞ in a finite field, with that spectrum's dispersion.", "check_against_measurements": {"summary": "Against measurements on dense films and bulk glasses of oxides and oxynitrides, this method's mean error, and its root-mean-square error in a change, were: density 1% low and 5% (45 cases); Young's modulus 18% low and 21% (29 cases); index 1% high and 3% (34 cases); dielectric constant κ 3% low and 37% (76 cases); Tauc gap 13% low and 23% (31 cases, and 1 with no value). Over amorphous materials of all sorts, they were 1% high and 2% for 50 bond lengths, and 1% high and 13% for 53 coordination numbers. No formation energy or thermal conductivity was compared.", "properties": {"density": {"bar": "met", "least_change_taken_as_resolved": "12%"}, "Young's modulus": {"bar": "missed, with an error in a change of 21% (23% among films), against a bar of 11% and 64% for predicting no change", "least_change_taken_as_resolved": "26%"}, "refractive index": {"bar": "missed, with an error in a change of 4.1% among films, against a bar of 3.5% and 19% for predicting no change", "least_change_taken_as_resolved": "7%"}, "dielectric constant κ": {"bar": "missed, with an error in a change of 37% (45% among films), against a bar of 15% and 90% for predicting no change", "least_change_taken_as_resolved": "57%"}, "mean bond length": {"bar": "missed, with an error in a change of 2.7% among films, against a bar of 2% and 22% for predicting no change", "least_change_taken_as_resolved": "4%"}, "mean coordination number": {"bar": "missed, with an error in a change of 13% (15% among films), against a bar of 10% and 69% for predicting no change", "least_change_taken_as_resolved": "17%"}}}, "atoms_in_the_cell": {"Al": 4, "Ga": 2, "In": 26, "O": 58, "Zn": 10}, "density_g_per_cm3": 6.236, "youngs_modulus_gpa": 103.647, "mean_coordination": 5.071, "mean_bond_length_angstrom": 2.075, "formation_energy_ev_per_atom": -1.872, "bulk_modulus_gpa": 99.867, "shear_modulus_gpa": 39.052, "failures": [], "structure_from_the_learned_potential": {"cubic_cell_side_angstrom": 10.892, "positions_angstrom": {"Al": [[5.862, 1.442, 7.083], [9.01, 2.969, 1.238], [7.144, 6.258, 8.815], [7.935, 3.657, 7.091]], "Ga": [[4.323, 7.078, 9.41], [9.059, 0.835, 6.742]], "In": [[6.905, 9.765, 9.127], [5.351, 10.533, 4.26], [7.633, 10.834, 1.425], [1.981, 6.092, 1.255], [3.105, 2.181, 5.628], [3.025, 3.652, 9.507], [7.079, 5.587, 0.76], [10.755, 0.034, 2.032], [4.931, 8.441, 1.017], [10.504, 3.047, 4.171], [1.349, 2.95, 1.18], [10.871, 6.819, 5.72], [10.182, 5.172, 9.703], [0.075, 3.15, 7.358], [1.654, 6.333, 8.223], [4.947, 4.655, 6.765], [6.603, 2.357, 9.896], [3.691, 9.951, 7.762], [2.178, 8.34, 3.304], [9.789, 8.131, 0.627], [5.021, 5.58, 3.66], [6.984, 2.531, 4.012], [0.87, 10.255, 5.824], [9.43, 8.589, 7.865], [6.434, 7.951, 5.868], [0.644, 0.197, 9.311]], "O": [[0.589, 1.832, 2.743], [9.937, 0.145, 5.199], [5.829, 6.182, 9.992], [4.593, 9.185, 5.864], [6.981, 3.999, 5.545], [9.139, 2.604, 5.973], [5.674, 6.605, 1.901], [0.982, 4.537, 2.862], [7.24, 2.205, 7.905], [7.57, 3.563, 0.372], [3.062, 6.418, 3.186], [6.773, 4.855, 7.856], [10.515, 6.72, 7.82], [9.231, 9.578, 2.392], [8.832, 9.012, 9.871], [1.584, 8.329, 5.329], [3.935, 1.201, 4.036], [6.933, 6.577, 4.257], [2.678, 10.305, 9.609], [3.236, 7.448, 0.126], [3.682, 5.397, 8.496], [1.268, 10.221, 3.481], [0.668, 6.802, 10.373], [0.411, 9.838, 0.25], [9.319, 8.144, 5.682], [2.728, 4.363, 0.548], [3.839, 4.101, 4.911], [6.322, 0.969, 2.693], [10.003, 5.237, 4.615], [1.129, 4.332, 8.74], [8.163, 10.291, 7.416], [5.132, 8.78, 9.751], [8.766, 6.592, 1.829], [5.767, 3.801, 2.777], [6.426, 1.102, 5.471], [1.161, 3.011, 5.596], [0.58, 7.428, 2.166], [3.119, 7.882, 8.091], [7.001, 9.245, 4.284], [0.424, 9.568, 7.83], [3.919, 9.441, 2.622], [9.325, 4.179, 8.055], [1.817, 5.879, 6.106], [10.372, 1.304, 8.017], [1.634, 1.949, 10.119], [8.413, 6.158, 10.028], [4.582, 2.442, 10.056], [3.183, 1.552, 1.44], [9.258, 1.245, 1.036], [2.455, 0.421, 6.643], [5.431, 0.08, 8.045], [4.508, 2.621, 7.151], [6.768, 0.434, 10.516], [7.21, 7.716, 7.804], [10.343, 3.945, 0.586], [6.883, 8.933, 1.297], [8.747, 3.259, 2.997], [4.847, 6.475, 5.762]], "Zn": [[2.749, 0.31, 2.795], [1.837, 8.674, 10.406], [10.316, 5.758, 2.652], [2.147, 4.933, 4.412], [4.688, 2.329, 2.287], [3.432, 0.937, 10.506], [8.932, 9.56, 4.419], [8.152, 5.28, 4.693], [3.253, 7.508, 6.038], [7.341, 7.798, 2.79]]}}, "structure_relaxed_by_dft": {"cubic_cell_side_angstrom": 10.863, "positions_angstrom": {"Al": [[5.837, 1.428, 7.063], [8.993, 2.964, 1.232], [7.123, 6.223, 8.825], [7.914, 3.649, 7.069]], "Ga": [[4.306, 7.05, 9.391], [8.996, 0.845, 6.732]], "In": [[6.884, 9.734, 9.106], [5.32, 10.504, 4.227], [7.619, 10.803, 1.41], [1.985, 6.063, 1.265], [3.107, 2.182, 5.611], [3.039, 3.629, 9.461], [7.036, 5.552, 0.808], [10.731, 0.027, 2.03], [4.924, 8.427, 1.017], [10.47, 3.011, 4.174], [1.358, 2.938, 1.16], [10.844, 6.798, 5.705], [10.151, 5.156, 9.687], [0.088, 3.137, 7.355], [1.642, 6.319, 8.213], [4.942, 4.649, 6.752], [6.602, 2.368, 9.845], [3.673, 9.913, 7.743], [2.172, 8.329, 3.295], [9.742, 8.094, 0.622], [5.011, 5.581, 3.669], [6.954, 2.537, 3.997], [0.866, 10.236, 5.802], [9.4, 8.558, 7.838], [6.436, 7.944, 5.855], [0.622, 0.191, 9.293]], "O": [[0.594, 1.828, 2.738], [9.909, 0.183, 5.176], [5.808, 6.152, 10.003], [4.578, 9.171, 5.843], [6.944, 4.007, 5.538], [9.1, 2.612, 5.941], [5.642, 6.612, 1.918], [1.002, 4.526, 2.827], [7.249, 2.164, 7.853], [7.56, 3.553, 0.366], [3.055, 6.417, 3.2], [6.746, 4.795, 7.894], [10.474, 6.701, 7.802], [9.207, 9.541, 2.39], [8.825, 9.008, 9.84], [1.563, 8.3, 5.314], [3.933, 1.223, 4.008], [6.926, 6.563, 4.253], [2.655, 10.268, 9.581], [3.23, 7.421, 0.143], [3.686, 5.381, 8.469], [1.264, 10.201, 3.486], [0.67, 6.784, 10.346], [0.406, 9.816, 0.257], [9.282, 8.117, 5.651], [2.74, 4.352, 0.524], [3.839, 4.094, 4.896], [6.306, 0.977, 2.666], [10.003, 5.203, 4.611], [1.133, 4.322, 8.729], [8.111, 10.236, 7.368], [5.114, 8.76, 9.726], [8.737, 6.562, 1.847], [5.769, 3.822, 2.741], [6.391, 1.102, 5.445], [1.16, 2.985, 5.586], [0.575, 7.415, 2.164], [3.096, 7.861, 8.069], [6.98, 9.237, 4.26], [0.413, 9.55, 7.794], [3.921, 9.437, 2.623], [9.303, 4.174, 8.03], [1.813, 5.847, 6.11], [10.305, 1.308, 8.021], [1.626, 1.946, 10.064], [8.392, 6.151, 10.04], [4.589, 2.428, 10.045], [3.166, 1.558, 1.419], [9.248, 1.24, 1.043], [2.456, 0.423, 6.616], [5.402, 0.082, 8.039], [4.492, 2.617, 7.157], [6.799, 0.452, 10.463], [7.183, 7.669, 7.798], [10.329, 3.926, 0.579], [6.887, 8.902, 1.251], [8.723, 3.256, 2.991], [4.849, 6.471, 5.769]], "Zn": [[2.726, 0.341, 2.793], [1.828, 8.645, 10.397], [10.299, 5.752, 2.66], [2.135, 4.919, 4.403], [4.694, 2.334, 2.235], [3.433, 0.917, 10.463], [8.91, 9.554, 4.405], [8.146, 5.255, 4.646], [3.238, 7.481, 6.015], [7.33, 7.796, 2.788]]}}, "run_times": ["melt and quench on the learned potential PET-MAD-S 1.6 (with VASP's single points, to correct its pressure), 6 runs (100 atoms): 2,243 to 5,488 s each on 16 vCPUs (AMD EPYC, Intel Xeon).", "r²SCAN+rVV10 relaxation in VASP, 6 runs (100 atoms): 708 to 6,240 s each on 16 vCPUs (AMD EPYC, Intel Xeon).", "r²SCAN response to a field in VASP, 4 runs (100 atoms): 1,776 to 4,139 s each on 16 vCPUs (AMD EPYC, Intel Xeon).", "r²SCAN+rVV10 force constants in VASP, 4 runs (100 atoms): 1,416 to 2,351 s each on 16 vCPUs (AMD EPYC).", "r²SCAN+rVV10 elastic constants in VASP, 6 runs (100 atoms): 2,228 to 4,153 s each on 16 vCPUs (AMD EPYC).", "HSE06 levels in VASP, 4 runs (100 atoms): 202 to 471 s each on 16 vCPUs (AMD EPYC, Intel Xeon).", "r²SCAN optical spectrum in VASP, 4 runs (100 atoms): 1,273 to 2,217 s each on 16 vCPUs (AMD EPYC, Intel Xeon)."]}